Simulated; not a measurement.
{"formula": "K2Na4BiSb", "space_group": "P-6m2", "property": "refractive index and optical absorption", "method": {"name": "r²SCAN with spin–orbit coupling, by independent particles, with the shift that would give HSE06's gap without the coupling, and without excitons, local fields or phonons", "program": "dft", "known_error": "In our tests it missed 15 measured gaps of compounds of Tl, Pb or Bi by 0.4 eV on average, mostly too low, and eight refractive indices were 4% too high."}, "notes": ["Each transition is smeared by 0.1 eV, which limits how well an onset is placed.", "The remaining notes are on the crystal's structure and ground state.", "The ground state's two gaps alone don't show whether spin–orbit coupling has inverted the bands.", "Without spin–orbit coupling, the gap in r²SCAN+rVV10 of a compound of Pb, Bi or Po can be far wider than the real one, as it is in PbTe and Bi₂Te₃.", "With spin–orbit coupling a gap in r²SCAN+rVV10 is usually too narrow, unless the bands are inverted, so it needn't be nearer the real one than the gap without."], "caution": "Some of these results are doubtful; see the notes after them.", "values": {"refractive_index_at_long_wavelengths": 3.44, "electronic_permittivity": 11.9, "refractive_index_at_589_nm": 3.25, "refractive_index_at_589_nm_by_polarisation": {"across c": 3.07, "along c": 3.6}, "birefringence_at_long_wavelengths": 0.338, "birefringence_at_589_nm": 0.537, "abbe_number": null, "onset_of_direct_absorption_at_1_per_μm_eV": 0.31, "onset_above_band_gap_eV": 0.16, "onset_of_direct_absorption_at_10_per_μm_eV": 1.58, "direct_absorption_at_589_nm_per_μm": 27, "efficiency_of_an_ideal_solar_cell_0.5_μm_thick_by_direct_absorption_percent": 0.6}, "structure": {"cell": {"a": 5.826, "c": 9.452}, "sites": [["K", "1a", 0, 0, 0], ["K", "1b", 0, 0, 0.5], ["Na", "2h", "1/3", "2/3", 0.3307], ["Na", "2i", "2/3", "1/3", 0.1735], ["Bi", "1c", "1/3", "2/3", 0], ["Sb", "1f", "2/3", "1/3", 0.5]], "relaxed_in": "r²SCAN+rVV10", "starting_structure": "a calculated one from the Open Quantum Materials Database"}, "ground_state": {"method": "r²SCAN+rVV10", "program": "dft", "energy_above_hull_meV_per_atom": 98, "magnetic_order": "none"}, "notes_on_the_results": {"notes": ["No transition is moved, since without the coupling the least direct gap is already 0.46 eV, as in HSE06. The coupling narrows r²SCAN's least direct gap by 0.30 eV, to 0.16 eV. The band gap is taken as 0.16 eV too, since the change in r²SCAN's would leave the one in HSE06 at 0.18 eV, above that direct gap.", "The polarisations' onsets lie close together: their spread, from where one reaches 1 per μm to where all do, is 0.05 eV.", "Up to 7 eV, the mean ε₂, smoothed by 0.1 eV, has a peak of 11 at 2.5 eV.", "Light of 589 nm lies above the direct gap, so the index there is the real part of a complex one, which we haven't tested and which can change fast with the wavelength. The mean index doesn't rise from 656 nm to 486, where it is 3.23 and 2.82, so it has no Abbe number.", "Sunlight (AM1.5G) offers 69.0 mA/cm² above the band gap of 0.16 eV, of which a film 500 nm thick on a mirror, with no reflection at its front, absorbs 67.0. With only the radiative loss of a perfect absorber with that gap, a film's efficiency would be 0.6%.", "Without the coupling, by the same functional and shift, absorption would reach 1 per μm at 0.58 eV, which is 0.12 eV above its band gap of 0.46 eV; the spread between polarisations would be 0.09 eV; at 589 nm the absorption would be 26 per μm and the index 3.72; a film's efficiency would be 12.0%.", "The coupling could be strong enough here to have inverted the bands, which this crystal's symmetry wouldn't show. If it has, this isn't an ordinary insulator's spectrum."]}, "run_times": {"this_property": ["r²SCAN single point, 2 runs (8 atoms): 11 s (48 k-points) and 17 s (196 k-points) on 4 vCPUs (Intel Xeon).", "r²SCAN single point with band energies, 3 runs (8 atoms, 108 k-points): from 15 s (bands at 14 k-points) to 43 s (bands at 61 k-points) on 4 vCPUs (Intel Xeon), summing to 85 s.", "HSE06 single point with band energies (8 atoms, 75 k-points, bands at 4 k-points): 20 s on 16 vCPUs (AMD EPYC).", "r²SCAN+SOC single point with band energies (8 atoms, 75 k-points, with a search for the band edges over many further k-points): 15 s on 16 vCPUs (Intel Xeon).", "r²SCAN+SOC ground state and band symmetries (8 atoms, 144 k-points): 36 s on 16 vCPUs (Intel Xeon).", "r²SCAN+SOC single point with independent-particle optics (8 atoms, 144 k-points, 9,216-point k-mesh for the optics, 180 bands): 6.4 min on 16 vCPUs (Intel Xeon).", "r²SCAN single point with independent-particle optics (8 atoms, 144 k-points, 9,216-point k-mesh for the optics, 90 bands): 68 s on 16 vCPUs (Intel Xeon).", "r²SCAN single point with independent-particle optics (8 atoms, 144 k-points, 90 bands, k·p interpolation between the k-points): 64 s on 4 vCPUs (Intel Xeon).", "Together these used 2.5 vCPU-hours."]}}